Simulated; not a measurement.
{"formula": "Ca2RhCu3", "space_group": "R-3m", "property": "dilute substitutional solute", "of": {"solute": "Mn"}, "method": {"name": "r²SCAN supercell, relaxed in a fixed cell and corrected for its strain", "program": "dft", "known_error": "In pure non-magnetic metals, plain r²SCAN missed 22 measured heats of solution by 0.13 eV on average and up to 0.5, 32 changes of volume by 0.6 Å³ and up to 3.8, with transition metals' the worst, and 18 bindings with a vacancy by 0.07 eV and up to 0.2, and all three heats at saturation were 0.3 to 0.7 eV too high; no compound was checked."}, "notes": ["One atom of Mn took the place of one of Cu or Ca or Rh in a supercell of 48 atoms that repeats every 10.2 Å, and the atoms were relaxed in the fixed cell. Each of three unlike sites was calculated."], "values": {"replaces": "Cu", "heat_of_solution_from_its_element_eV": 0.18, "chemical_potential_of_the_replaced_atom_for_that_heat_from_its_element_eV": -0.16, "heat_of_solution_at_saturation_eV": 0.3, "change_of_volume_Å3_per_solute_atom": 6.0, "solute_moment_μB": 3.8}, "structure": {"cell": {"a": 5.119, "c": 13.334}, "sites": [["Ca", "6c", 0, 0, 0.3741], ["Rh", "3a", 0, 0, 0], ["Cu", "9d", 0.5, 0, 0.5]], "relaxed_in": "r²SCAN", "starting_structure": "a calculated one from the Alexandria database"}, "ground_state": {"method": "r²SCAN", "program": "dft", "energy_above_hull_meV_per_atom": 0, "magnetic_order": "none"}, "notes_on_the_results": {"notes": ["Its heat of solution on Cu is 0.18 eV, counted from antiferromagnetic δ-Mn (space group Im-3m, lower in r²SCAN than its usual form). That is for the growth of the host that favours the solute most, with a chemical potential, counted from the element at 0 K, of −0.16 eV for Cu, in equilibrium with solid Ca₅Rh₂ from Alexandria and solid CaRhCu from Alexandria. The heat would be 0.22 eV on Ca and 0.68 eV on Rh, in the growth that favours each. So those differences needn't be site preferences. The Mn prefers the site of Cu to that of Ca by 0.24 eV where the host is grown poorest in Cu, the site of Ca to that of Cu by 0.06 eV where it is poorest in Ca, and the site of Cu to that of Ca by 0.28 eV where it is poorest in Rh. At saturation the heat on Cu is 0.30 eV, with chemical potentials, counted from the elements at 0 K, of −0.11 eV for Mn and −0.14 eV for Cu, in equilibrium with solid Ca₅Rh₂ from Alexandria, solid Mn₂RhCu from our own calculations and solid Mn₂Cu from our own calculations. That heat depends on how stable solid Ca₅Rh₂, solid Mn₂RhCu and solid Mn₂Cu really are, for which only a predicted structure was used. The higher the heat at saturation, the less dissolves.", "With the Mn on Cu, relaxing moves the nearest atoms: 4 Cu by 0.02 Å outwards; 2 Rh by 0.03 Å inwards; 4 Ca by 0.05 Å outwards. The Mn stays on the site, and as nearest neighbours has 4 Cu at 2.58 Å, 2 Rh at 2.64 Å and 4 Ca at 3.11 Å. By the cell's stress and the host's bulk modulus, each atom of Mn would swell the crystal by 6.0 Å³, or 36% of a mean atom's volume. The Mn has a moment of 3.81 μB. A real solute's may fluctuate or be screened, which this calculation can't show, and its size and heat depend on it. The cell has a net moment of 3.87 μB, along the solute's.", "On Ca the Mn would change the volume by −9.8 Å³, has a moment of 4.39 μB, and has 3 Rh at 2.92 Å, 9 Cu at 2.99 to 3.15 Å and 4 Ca at 3.07 to 3.23 Å. On Rh it would change the volume by +6.4 Å³, has a moment of 3.80 μB, and has 6 Cu at 2.64 Å and 6 Ca at 3.10 Å.", "No site between the atoms was calculated. Each cell was relaxed again after the Mn had been pushed 0.3 Å off its place, so that no symmetry could hold it. That gained no more than 0.02 eV. A lower form may still have been missed. Zero-point motion and the entropy of vibrations are left out."]}, "run_times": {"this_property": ["Choice of a supercell: 3 s on 16 vCPUs (AMD EPYC).", "r²SCAN single point, 3 runs (6 atoms, 12×12×12 k-mesh): 22 to 25 s each on 4 vCPUs (Intel Xeon), summing to 69 s.", "r²SCAN single point, 6 runs (48 atoms, spin-polarised): from 55 s (25 k-points) to 8.0 min (6×6×6 k-mesh) on 16 vCPUs, summing to 19 min.", "r²SCAN relaxation in a fixed cell, 12 runs (48 atoms, 25 k-points): from 9 s (4 steps) to 5.6 min (spin-polarised, 5 steps) on 16 vCPUs, summing to 22 min.", "Together these used 11 vCPU-hours.", "Its runs, timed or not, include those on the perfect crystal, but not any shared ones behind its elements' energies and its competing phases."]}}